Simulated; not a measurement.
{"material": "amorphous Si₆₂B₃₈ oxide", "family": "silicate glasses and oxynitrides", "design": {"base": "Si", "second": "B", "second_percent": 38, "third": null, "third_percent": 0, "fourth": null, "fourth_percent": 0, "nitrogen": 0}, "nominal_atomic_percent": {"B": 13.52, "O": 64.41, "Si": 22.06}, "method": "The learned potential PET-MAD-S 1.6 cooled 6 melts of about 103 atoms (starting temperature 4300 to 4500 K) at 120 K/ps, with its pressure corrected to DFT's, to 45% of their starting temperature, and then to 300 K in a few ps. r²SCAN+rVV10 then relaxed each glass's atoms and volume at 0 K. Springs kept the hot anions from pairing. So fast a quench leaves more disorder than a real glass has, and the composition may really crystallise or unmix. VASP then calculated the cells in r²SCAN+rVV10 at one k-point, without spin. A cell counts as relaxed if no force is over 0.15 eV/Å. A learned potential proposes how the ions follow a strain or a field, and directions in which it slides are pinned. That can leave one cell's modulus a fifth too high. The moduli are Voigt's averages, an upper bound. Neighbours are counted within 1.32 times the cation's usual distance to its three nearest anions, and their means are over the cations. The mean bond length averages each kind of bond's median. The formation energy is from the elements' crystals and molecules, whose runs had their own cutoff and k-meshes, with no correction. The electrons' responses are plain r²SCAN's. The spectrum is of independent electrons on a finer mesh, with the empty bands raised by HSE06's shift. Tauc's line is fitted where α is 30,000 to 200,000 per cm, and no gap is given where it ends well below the cells' lowest transitions. The index is at 633 nm, from ε∞ in a finite field, with that spectrum's dispersion.", "check_against_measurements": {"summary": "Against measurements on dense films and bulk glasses of oxides and oxynitrides, this method's mean error, and its root-mean-square error in a change, were: density 1% low and 5% (45 cases); Young's modulus 18% low and 21% (29 cases); index 1% high and 3% (34 cases); dielectric constant κ 3% low and 37% (76 cases); Tauc gap 13% low and 23% (31 cases, and 1 with no value). Over amorphous materials of all sorts, they were 1% high and 2% for 50 bond lengths, and 1% high and 13% for 53 coordination numbers. No formation energy or thermal conductivity was compared.", "properties": {"density": {"bar": "met", "least_change_taken_as_resolved": "12%"}, "Young's modulus": {"bar": "missed, with an error in a change of 21% (23% among films), against a bar of 11% and 64% for predicting no change", "least_change_taken_as_resolved": "26%"}, "refractive index": {"bar": "missed, with an error in a change of 4.1% among films, against a bar of 3.5% and 19% for predicting no change", "least_change_taken_as_resolved": "7%"}, "dielectric constant κ": {"bar": "missed, with an error in a change of 37% (45% among films), against a bar of 15% and 90% for predicting no change", "least_change_taken_as_resolved": "45%"}, "Tauc gap": {"bar": "missed, with an error in a change of 23%, against a bar of 9% and 39% for predicting no change", "least_change_taken_as_resolved": "26%"}, "mean bond length": {"bar": "missed, with an error in a change of 2.7% among films, against a bar of 2% and 22% for predicting no change", "least_change_taken_as_resolved": "4%"}, "mean coordination number": {"bar": "missed, with an error in a change of 13% (15% among films), against a bar of 10% and 69% for predicting no change", "least_change_taken_as_resolved": "17%"}}}, "density_g_per_cm3": {"mean": 2.091, "standard_error": 0.019, "cells": 6}, "youngs_modulus_gpa": {"mean": 46.17, "standard_error": 1.812, "cells": 6}, "refractive_index": {"mean": 1.464, "standard_error": 0.006, "cells": 4}, "static_dielectric_constant": {"mean": 3.652, "standard_error": 0.051, "cells": 4}, "tauc_gap_ev": {"mean": 8.314, "standard_error": 0.047, "cells": 4}, "mean_coordination": {"mean": 3.614, "standard_error": 0.004, "cells": 6}, "mean_bond_length_angstrom": {"mean": 1.539, "standard_error": 0.001, "cells": 6}, "formation_energy_ev_per_atom": {"mean": -2.817, "standard_error": 0.004, "cells": 6}, "reuss_lower_bound_on_youngs_modulus_gpa": 35.536, "neighbours": {"B": {"O": {"number": 2.988, "median_distance_angstrom": 1.368}}, "O": {"B": {"number": 0.631, "median_distance_angstrom": 1.368}, "Si": {"number": 1.367, "median_distance_angstrom": 1.618}}, "Si": {"O": {"number": 4.0, "median_distance_angstrom": 1.618}}}, "spectrum": {"note": "Near and below the gap it includes the defect states that so fast a quench leaves.", "photon_energy_ev": [7.3, 7.8, 8.3, 8.8, 9.3, 9.8, 10.3, 10.8, 11.3], "epsilon_2": [0.0, 0.003, 0.027, 0.128, 0.508, 1.079, 1.462, 1.523, 1.75]}, "notes_on_the_results": {"remarks": ["HSE06's highest filled and lowest empty levels at Γ, which may be a defect's, lie 7.48, 7.50, 7.40, 7.45 eV apart in the cells. It puts the six levels on each side of the gap 1.15 eV further apart, on average, than r²SCAN does.", "Tauc's line is fitted to the cells' mean r²SCAN spectrum of independent electrons, raised by that much, where α is 30,000 to 200,000 cm⁻¹. α first reaches 10,000 cm⁻¹ at 8.50 eV and 100,000 cm⁻¹ at 9.20 eV.", "The cells' own indices are 1.479, 1.462, 1.450, 1.464, and those cells' mean density is 2.102 g/cm³."]}, "run_times": ["melt and quench on the learned potential PET-MAD-S 1.6 (with VASP's single points, to correct its pressure), 6 runs (101 to 104 atoms): 5,650 to 7,443 s each on 4 vCPUs (AMD EPYC).", "r²SCAN+rVV10 relaxation in VASP, 6 runs (101 to 104 atoms): 232 to 429 s each on 16 vCPUs (AMD EPYC, Intel Xeon).", "r²SCAN response to a field in VASP, 4 runs (101 to 104 atoms): 1,129 to 1,449 s each on 16 vCPUs (AMD EPYC).", "r²SCAN response to a field in VASP (again, by damped steps, as the Born charges had missed their sum rule), 4 runs (101 to 104 atoms): 959 to 2,070 s each on 16 vCPUs (AMD EPYC, Intel Xeon).", "r²SCAN+rVV10 force constants in VASP, 4 runs (101 to 104 atoms): 422 to 773 s each on 16 vCPUs (AMD EPYC, Intel Xeon).", "r²SCAN+rVV10 elastic constants in VASP, 6 runs (101 to 104 atoms): 752 to 1,193 s each on 16 vCPUs (AMD EPYC).", "HSE06 levels in VASP, 4 runs (101 to 104 atoms): 120 to 221 s each on 16 vCPUs (AMD EPYC, Intel Xeon).", "r²SCAN optical spectrum in VASP, 4 runs (101 to 104 atoms): 351 to 750 s each on 16 vCPUs (AMD EPYC, Intel Xeon)."]}